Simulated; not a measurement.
{"formula": "Sr2MgMoO6", "space_group": "I4/m", "property": "dielectric response", "method": {"name": "r²SCAN perturbation theory, at 0 K", "program": "dft", "known_error": "In our tests against measurements, in r²SCAN, electronic permittivities under 5, in transition metals' compounds, were typically 10% off (4 crystals), and static ones from 20 to 40 were 16% off (20, mostly measured at room temperature)."}, "notes": ["The indices and the reflectance, at normal incidence, hold well below the gap and above the vibrations, and the polarisability is by Clausius and Mossotti's relation. A single permittivity is a mean over directions, and the single index and the reflectance follow from the mean electronic permittivity. The principal indices are listed lowest first, and the birefringence is their spread.", "Tensors have x along a and y in the plane of a and b, and a Born tensor is that of the atom at its site's listed position, with a row for each direction of the field. An element's sites are numbered in the structure's order.", "The listed frequencies are harmonic, at Γ and transverse, with each degenerate set given once. Stability away from Γ wasn't calculated.", "The remaining notes are on the crystal's structure and ground state.", "A measured crystal that otherwise matches it is reported with a distortion to a lower symmetry, which the calculated one lacks.", "The gap in r²SCAN is typically 20 to 30% too narrow, by our tests."], "structure": {"cell": {"a": 5.559, "c": 7.959}, "sites": [["Sr", "4d", 0, 0.5, 0.25], ["Mg", "2a", 0, 0, 0], ["Mo", "2b", 0, 0, 0.5], ["O", "4e", 0, 0, 0.259], ["O", "8h", 0.2239, 0.2946, 0]], "relaxed_in": "r²SCAN", "starting_structure": "a measured one from the Crystallography Open Database"}, "values": {"static_permittivity": 23.4, "electronic_permittivity": 4.42, "ionic_permittivity": 19.0, "refractive_index": 2.1, "principal_refractive_indices": [2.099, 2.099, 2.106], "birefringence": 0.007, "reflectance_below_the_gap": 0.126, "electronic_polarisability_Å3_per_formula_unit": 15.6, "static_permittivity_tensor": [[24.7, 0, 0], [0, 24.7, 0], [0, 0, 21.0]], "electronic_permittivity_tensor": [[4.41, 0, 0], [0, 4.41, 0], [0, 0, 4.43]], "born_charges_e": [{"site": "Sr", "mean": 2.54, "tensor": [[2.5, -0.09, 0], [0.09, 2.5, 0], [0, 0, 2.62]]}, {"site": "Mg", "mean": 2.91, "tensor": [[2.9, 0.22, 0], [-0.22, 2.9, 0], [0, 0, 2.92]]}, {"site": "Mo", "mean": 6.92, "tensor": [[6.93, 0.06, 0], [-0.06, 6.93, 0], [0, 0, 6.9]]}, {"site": "O1", "mean": -2.48, "tensor": [[-1.82, -0.07, 0], [0.07, -1.82, 0], [0, 0, -3.79]]}, {"site": "O2", "mean": -2.49, "tensor": [[-3.22, -0.96, 0], [-0.97, -2.38, 0], [0, 0, -1.87]]}], "infrared_active_frequencies_cm-1": [136, 162, 242, 308, 310, 380, 386, 626, 628], "permittivity_that_each_adds": [7.29, 2.21, 0.43, 4.8, 2.92, 0.0, 0.14, 0.85, 0.39], "other_optical_frequencies_cm-1": [33, 137, 143, 159, 263, 450, 450, 561, 567, 823], "highest_polar_longitudinal_frequency_cm-1": 768}, "ground_state": {"method": "r²SCAN", "program": "dft", "energy_above_hull_meV_per_atom": 0, "magnetic_order": "none"}, "notes_on_the_results": {"notes": ["Of the 19.0 that the ions add to the mean permittivity, 7.29 comes from the vibration at 136 cm⁻¹ (kinetic energy 53% Sr, 30% O and 14% Mo), 4.80 from that at 308 cm⁻¹ (47% O, 27% Mo and 24% Mg) and 2.92 from that at 310 cm⁻¹ (50% O, 25% Mg and 24% Mo). The polar vibrations' mean frequency, weighted by what each adds and taken over inverse squares, is 183 cm⁻¹.", "The lowest optical vibration's kinetic energy is 95% O, and the highest one's 100% O.", "The structure's symmetry forbids piezoelectricity.", "The remaining notes are on the crystal's structure and ground state.", "The crystal's relaxation began in space group P-1 with 10 atoms in the primitive cell, and ended within 0.03 Å of the higher symmetry of space group I4/m."]}, "run_times": {"this_property": ["r²SCAN DFPT Γ-point phonons, permittivity and Born charges with their ground state (10 atoms, 5×5×5 k-mesh, further k-points of its own for the field's response): 34 s on 16 vCPUs (AMD EPYC)."]}}